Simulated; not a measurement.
{"formula": "Cr3P", "space_group": "I-4", "property": "plasma frequency and Fermi velocity", "method": {"name": "r²SCAN", "program": "The DFT code and BoltzTraP2 26.3.1", "known_error": "In our tests on 28 metals, its plasma frequencies missed the measured ones by 13% in the median and were mostly too high, most of all in the magnets Fe and FeSn, at 1.7 and 2.6 times the measured."}, "notes": ["BoltzTraP2 interpolated the bands from 1444 irreducible k-points. The sums over the Fermi surface are at 300 K, without spin–orbit coupling, averaged over magnetic domains. The plasma frequency is Drude's, unscreened. All electrons are taken to have one mean free path λ, which isn't calculated. Correlations that make electrons heavier are left out.", "These are the figures of the magnetic order that is given, and can change much with that order.", "The remaining notes are on the crystal's structure and ground state.", "r²SCAN puts the magnetic metals Cr, Fe and Co too low in energy beside many of their compounds, so one that has been made can seem unstable, most of all where that element is among its competing phases.", "A non-collinear magnetic order, of which none was calculated, may be lower.", "r²SCAN can give a metal moments that are too large, or that the real one lacks, and can choose the wrong order.", "r²SCAN's large moments on Cr made several metals' volumes over 5% too large in our tests."], "caution": "Some of these results are doubtful; see the notes after them.", "values": {"plasma_frequency_eV": 0.61, "rms_fermi_velocity_1e5_m_per_s": 0.98, "resistivity_times_mean_free_path_1e-16_ohm_m2": 135, "lowest_plasma_frequency_eV": 0.56, "highest_plasma_frequency_eV": 0.64, "resistivity_times_mean_free_path_along_best_axis_1e-16_ohm_m2": 126, "resistivity_times_mean_free_path_along_worst_axis_1e-16_ohm_m2": 158}, "structure": {"cell": {"a": 9.484, "c": 4.594}, "sites": [["Cr", "8g", 0.0325, 0.1378, 0.259], ["Cr", "8g", 0.0782, 0.6071, 0.4944], ["Cr", "8g", 0.1666, 0.7157, 0.0235], ["P", "8g", 0.0482, 0.2027, 0.7572]], "relaxed_in": "r²SCAN", "starting_structure": "a calculated one from the Materials Project"}, "ground_state": {"method": "r²SCAN", "program": "dft", "energy_above_hull_meV_per_atom": 49, "magnetic_order": "antiferromagnetic"}, "notes_on_the_results": {"notes": ["The plasma frequency is 0.64 eV in the ab plane and 0.56 along c, with a root mean square of 0.61.", "The resistivity times λ is 126 × 10⁻¹⁶ Ω m² in the ab plane and 158 along c, with a harmonic mean of 135.", "In this method it has few carriers, whose number rests on a slight overlap of the bands, so these figures are only rough.", "The remaining notes are on the crystal's structure and ground state.", "In its magnetic order, a distortion shifts atoms by up to 0.04 Å, which is averaged out in the structure that is given."]}, "run_times": {"this_property": ["r²SCAN single point with band energies, 7 runs (16 atoms, 450 k-points, spin-polarised): from 2.1 min (bands at 515 k-points) to 3.2 min (bands at 481 k-points) on 16 vCPUs (AMD EPYC), summing to 20 min.", "BoltzTraP2, band interpolation and Boltzmann transport, 3 runs (16 atoms, 12 bands): from 6 s (188 irreducible k-points) to 14 s (1,444 irreducible k-points) on 4 vCPUs (Intel Xeon), summing to 27 s.", "Together these used 5.3 vCPU-hours."]}}